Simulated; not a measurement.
{"formula": "SbCl2F5", "space_group": "P-1", "property": "relaxed structure and formation energy", "method": {"name": "r²SCAN+rVV10", "program": "dft", "known_error": "On crystals of molecules or chains in our tests, it missed measured formation enthalpies by 0.07 eV per atom and volumes by 3% on average; but in 131 F-rich crystals, r²SCAN+rVV10, mostly without a U, made every volume smaller than the measured one, by 6% on average. Its competing phases and elements may have used any of our builds. Put on one zero, their energies agreed within 0.13 meV per atom in nine of ten, but about one magnetic run in fifty ended in another state."}, "notes": ["The values with spin–orbit coupling rest on a further run, with no atom moved. All the others leave it out.", "The hull is built from a list of measured and predicted phases of these elements, in the same method. Most of those were relaxed by a learned potential and then loosely by DFT, which in a few left the potential's cell as it was.", "A label such as F1 counts that element's sites, in the structure's order.", "The formation energy is relative to rhombohedral Sb, Cl₂ molecules and F₂ molecules.", "Our list of phases has no other structure of this formula, so none was compared.", "The gap of a halide in r²SCAN+rVV10 is typically 25 to 35% too narrow, by our tests."], "values": {"formation_energy_eV_per_atom": -1.84, "energy_above_hull_meV_per_atom": 40, "cohesive_energy_eV_per_atom": 3.07, "band_gap_eV": 2.02, "gap_is_direct": false, "least_direct_gap_eV": 2.08, "density_g_per_cm3": 3.07, "volume_Å3_per_atom": 19.48, "magnetic_order": "none", "formation_energy_with_spin_orbit_eV_per_atom": -1.835, "band_gap_with_spin_orbit_eV": 2.01, "least_direct_gap_with_spin_orbit_eV": 2.06, "dimensions_of_bonding": 1, "is_polar": false, "nearest_neighbours_Å": {"Sb–F": 1.85, "Cl–Cl": 1.99}, "neighbours": {"Sb": "6 F (2 at 1.85, 2 at 1.86 and 2 at 2.02 Å) [SbF₆ octahedron]", "Cl": "1 Cl at 1.99 Å", "F1": "2 Sb at 2.02 Å (180° apart)", "F2": "1 Sb at 1.86 Å", "F3": "1 Sb at 1.85 Å"}, "lowest_mixture_of_other_formulas": [{"formula": "SbF5", "space_group": "I4/m", "share_of_atoms": 0.75, "formation_energy_eV_per_atom": -2.438, "structure_is_by_analogy": true}, {"formula": "Cl2", "space_group": "Cmce", "share_of_atoms": 0.25, "formation_energy_eV_per_atom": -0.207, "structure_is_from": "the Materials Project"}], "energy_above_that_mixture_meV_per_atom": 40}, "structure": {"cell": {"a": 4.041, "b": 6.315, "c": 6.211, "alpha": 99.54, "beta": 89.97, "gamma": 85.64}, "sites": [["Sb", "1a", 0, 0, 0], ["Cl", "2i", 0.3997, 0.5339, 0.3619], ["F", "1d", 0.5, 0, 0], ["F", "2i", 0.0347, 0.7114, 0.0296], ["F", "2i", 0.0099, 0.9233, 0.6992]], "relaxed_in": "r²SCAN+rVV10", "before_relaxation": {"source": "a calculated one from the Alexandria database", "space_group": "P-1", "cell": {"a": 4.115, "b": 6.64, "c": 6.849, "alpha": 89.42, "beta": 81.64, "gamma": 80.65}, "sites": [["Sb", "1a", 0, 0, 0], ["Cl", "2i", 0.3994, 0.5343, 0.3777], ["F", "1d", 0.5, 0, 0], ["F", "2i", 0.0667, 0.7146, 0.0326], ["F", "2i", 0.0762, 0.9628, 0.7244]]}}, "notes_on_the_results": {"notes": ["DFT reaches this structure both by itself and after a learned potential has taken the relaxation's first steps. No distortion of lower symmetry was looked for, except any that an order of spins or orbitals brings, so the crystal may be unstable against one.", "Through its 6 F, Sb shares corners with 2 Sb (Sb–F–Sb 180°). That count leaves out Cl.", "The strongest bonds, judged by their lengths, form chains and separate Cl₂ groups, and the shortest contact between those is F–F at 2.67 Å. That joins two of one kind of part, and not parts of different kinds.", "No moments survive from a start with parallel spins.", "The band gap is indirect, from a point near k = (0.2, −0.33, 0.54) to Γ. The least direct gap lies at Γ. Here k is in the reciprocal axes of the conventional cell."]}, "run_times": {"relaxation_and_ground_state": ["The learned potential PET-MAD, first guess at the structure, which DFT may not use (8 atoms): 13 s on 4 vCPUs (AMD EPYC).", "r²SCAN+rVV10 single point, 3 runs (8 atoms): from 9 s (45 k-points) to 13 s (60 k-points, spin-polarised) on 4 vCPUs (Intel Xeon), summing to 34 s.", "r²SCAN+rVV10 relaxation, 4 runs (8 atoms): from 4 s (45 k-points, 3 steps) to 12 s (40 k-points, 8 steps) on 16 vCPUs, summing to 29 s.", "r²SCAN+rVV10 single point with band energies (8 atoms, 60 k-points, bands at 225 k-points): 9 s on 16 vCPUs (Intel Xeon).", "r²SCAN+rVV10 single point with band energies (8 atoms, 60 k-points, bands at 22 k-points): 20 s on 4 vCPUs (Intel Xeon).", "r²SCAN+rVV10+SOC single point with band energies (8 atoms, 45 k-points, bands at 15 k-points): 12 s on 16 vCPUs (Intel Xeon).", "Together these used 18 vCPU-minutes."]}}